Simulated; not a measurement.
{"formula": "Cs2AgVSe4", "space_group": "Fddd", "property": "spin–orbit splittings at the band edges", "method": {"name": "r²SCAN with spin–orbit coupling", "program": "dft", "known_error": "In our tests on 11 semiconductors with no atom heavier than tellurium, r²SCAN's split-off energies were typically 5% under the measured ones (in Carrier and Wei, arXiv:cond-mat/0403409), while its gaps are usually too narrow, and its spin splittings have had only one test against measurement (Sakano et al., arXiv:1205.3005)."}, "notes": ["The bands, and so the gap, were made self-consistent with spin–orbit coupling, with no atom moved.", "The crystal has an inversion, which with time reversal keeps every level twofold, so no band's spins are split.", "Coordinates of k are in the reciprocal axes of the conventional cell.", "The remaining notes are on the crystal's structure and ground state.", "r²SCAN+rVV10 puts Cu's and Ag's filled d levels too high, so such a compound's gap is typically 0.6 to 1.1 eV too narrow, and can close."], "values": {"r²SCAN_gap_without_the_coupling_eV": 1.33, "r²SCAN_gap_with_the_coupling_eV": 1.32, "valence_top_at": "near k = (0.52, 0.02, 0.15)", "conduction_bottom_at": "Γ", "valence_spin_splitting_meV": 0, "valence_spin_splitting_coefficient_α_eV_Å": 0, "conduction_spin_splitting_meV": 0, "conduction_spin_splitting_coefficient_α_eV_Å": 0}, "structure": {"origin_choice": 2, "cell": {"a": 5.996, "b": 14.317, "c": 24.675}, "sites": [["Cs", "16g", 0.125, 0.125, 0.4434], ["Ag", "8a", 0.125, 0.125, 0.125], ["V", "8b", 0.125, 0.125, 0.625], ["Se", "32h", 0.0846, 0.2798, 0.9304]], "relaxed_in": "r²SCAN+rVV10", "starting_structure": "a calculated one, made by putting other elements into a structure from the Materials Project or the Crystallography Open Database and relaxing it with the learned potential PET-OMat"}, "ground_state": {"method": "r²SCAN+rVV10", "program": "dft", "energy_above_hull_meV_per_atom": 0, "magnetic_order": "none"}, "notes_on_the_results": {"notes": ["Without the coupling, neither edge is a threefold level that lies clear of the other bands, so no split-off energy is given."]}, "run_times": {"this_property": ["r²SCAN single point, 2 runs (16 atoms): 20 s (20 k-points) and 45 s (80 k-points) on 4 vCPUs (Intel Xeon).", "r²SCAN single point with band energies, 3 runs (16 atoms, 20 k-points): from 7 s (bands at 46 k-points) to 34 s (bands at 60 k-points) on 16 vCPUs, summing to 72 s.", "r²SCAN+SOC single point with band energies (16 atoms, 20 k-points, with a search for the band edges over many further k-points): 55 s on 16 vCPUs (Intel Xeon).", "Together these used 38 vCPU-minutes."]}}